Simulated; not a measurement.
{"formula": "Sc4As2SeS", "space_group": "P2/m", "property": "relaxed structure and formation energy", "method": {"name": "r²SCAN", "program": "dft", "known_error": "On compounds other than oxides and halides in our tests, it missed measured formation enthalpies by 0.06 eV per atom and volumes by 1.6% on average. Its competing phases and elements may have used any of our builds. Put on one zero, their energies agreed within 0.13 meV per atom in nine of ten, but about one magnetic run in fifty ended in another state."}, "notes": ["A learned potential took the relaxation's first steps, and DFT finished it. No distortion of lower symmetry was looked for, except any that an order of spins or orbitals brings, so the crystal may be unstable against one.", "The hull is built from a list of measured and predicted phases of these elements, in the same method. Most of those were relaxed by a learned potential and then loosely by DFT, which in a few left the potential's cell as it was.", "In our tests the cohesive energies of 22 transition metals missed by 0.4 eV per atom on average, and a compound carries its elements' errors in proportion.", "The states at the Fermi level are averaged over about 0.1 eV.", "A label such as Sc1 counts that element's sites, in the structure's order.", "The formation energy is relative to hcp Sc (ferromagnetic in r²SCAN, unlike the real metal; the moments lower that metal by about 40 meV per Sc atom), black As (not its usual form), trigonal Se and orthorhombic S₈.", "Our list of phases has no other structure of this formula, so none was compared."], "structure": {"cell": {"a": 6.629, "b": 3.825, "c": 6.632, "beta": 109.41}, "sites": [["Sc", "2m", 0.2414, 0, 0.7415], ["Sc", "2n", 0.2456, 0.5, 0.2539], ["As", "1a", 0, 0, 0], ["As", "1f", 0, 0.5, 0.5], ["Se", "1e", 0.5, 0.5, 0], ["S", "1g", 0.5, 0, 0.5]], "relaxed_in": "r²SCAN", "before_relaxation": {"source": "a calculated one from the Alexandria database", "space_group": "P2/m", "cell": {"a": 6.648, "b": 3.835, "c": 6.649, "beta": 109.5}, "sites": [["Sc", "2m", 0.2425, 0, 0.7413], ["Sc", "2n", 0.2473, 0.5, 0.2551], ["As", "1a", 0, 0, 0], ["As", "1f", 0, 0.5, 0.5], ["Se", "1e", 0.5, 0.5, 0], ["S", "1g", 0.5, 0, 0.5]]}}, "values": {"formation_energy_eV_per_atom": -1.809, "energy_above_hull_meV_per_atom": 15, "cohesive_energy_eV_per_atom": 5.23, "band_gap_eV": 0.0, "states_at_fermi_level_per_eV_per_atom": 0.4, "unenhanced_sommerfeld_coefficient_mJ_per_K2_per_mol_of_atoms": 0.95, "density_g_per_cm3": 4.61, "volume_Å3_per_atom": 19.82, "magnetic_order": "none", "dimensions_of_bonding": 3, "is_polar": false, "nearest_neighbours_Å": {"Sc–As": 2.66, "Sc–S": 2.71, "Sc–Se": 2.75}, "neighbours": {"Sc1": "3 As (2 at 2.66 and 1 at 2.71 Å), 1 S at 2.71 Å, 2 Se at 2.75 Å and 11 Sc at 3.70 to 3.89 Å [ScAs₃SSe₂ octahedron]", "Sc2": "3 As (1 at 2.66 and 2 at 2.71 Å), 2 S at 2.71 Å and 1 Se at 2.75 Å [ScAs₃S₂Se octahedron]", "As1": "6 Sc at 2.71 Å", "As2": "6 Sc at 2.66 Å", "Se": "6 Sc at 2.75 Å", "S": "6 Sc at 2.71 Å"}, "lowest_mixture_of_other_formulas": [{"formula": "Sc3As2S", "space_group": "Immm", "share_of_atoms": 0.375, "formation_energy_eV_per_atom": -1.797, "structure_is_from": "OQMD"}, {"formula": "Sc3As2Se", "space_group": "Immm", "share_of_atoms": 0.375, "formation_energy_eV_per_atom": -1.724, "structure_is_from": "OQMD"}, {"formula": "Sc2SeS", "space_group": "P6_3/mmc", "share_of_atoms": 0.25, "formation_energy_eV_per_atom": -2.017, "structure_is_by_analogy": true}], "energy_above_that_mixture_meV_per_atom": 15}, "notes_on_the_results": {"notes": ["Through its 3 As, 2 Se and 1 S, Sc1 shares edges with 12 Sc, and corners with 6 Sc (Sc–As/S/Se–Sc 180°). Through its 3 As, 1 Se and 2 S, Sc2 shares edges with 12 Sc, and corners with 6 Sc (Sc–As/S/Se–Sc 180°).", "No lower state came from starting with parallel spins."]}, "run_times": {"relaxation_and_ground_state": ["The learned potential PET-MAD, first guess at the structure, which DFT may not use (8 atoms): 10 s on 4 vCPUs (AMD EPYC).", "r²SCAN single point, 4 runs (8 atoms): from 10 s (54 k-points, spin-polarised) to 20 s (224 k-points, spin-polarised, light settings) on 4 vCPUs (AMD EPYC), summing to 64 s.", "r²SCAN single point (8 atoms, 616 k-points): 10 s on 16 vCPUs (AMD EPYC).", "r²SCAN relaxation, 2 runs (8 atoms): 12 s (240 k-points, 5 steps) and 19 s (616 k-points, 4 steps) on 16 vCPUs (AMD EPYC).", "r²SCAN single point with band energies (8 atoms, 250 k-points, bands at 394 k-points): 12 s on 16 vCPUs (AMD EPYC).", "Together these used 19 vCPU-minutes."]}}